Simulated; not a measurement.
{"formula": "La4MnSn8", "space_group": "Pmm2", "property": "relaxed structure and formation energy", "method": {"name": "r²SCAN", "program": "dft", "known_error": "On magnetic metals in our tests, it missed measured formation enthalpies by 0.08 eV per atom and volumes by 2% on average. Its competing phases and elements may have used any of our builds. Put on one zero, their energies agreed within 0.13 meV per atom in nine of ten, but about one magnetic run in fifty ended in another state."}, "notes": ["A learned potential took the relaxation's first steps, and DFT finished it. No distortion of lower symmetry was looked for, except any that an order of spins or orbitals brings, so the crystal may be unstable against one.", "The values with spin–orbit coupling rest on a further run, with no atom moved and the spins started along c. All the others leave it out.", "The hull is built from a list of measured and predicted phases of these elements, in the same method. Most of those were relaxed by a learned potential and then loosely by DFT, which in a few left the potential's cell as it was.", "In our tests the cohesive energies of 22 transition metals missed by 0.4 eV per atom on average, and a compound carries its elements' errors in proportion.", "The states at the Fermi level are averaged over about 0.1 eV.", "A label such as La1 counts that element's sites, in the structure's order.", "Our list of phases has no other structure of this formula, so none was compared.", "r²SCAN puts grey tin, the reference for Sn, about 0.1 eV per atom too far below white tin, the metal (against the real difference in Mehl et al., arXiv:2010.07168). So a metal's formation energy can be about 0.1 eV too high for each Sn atom, as our fit to measured intermetallics also finds, with a wide scatter. That changes its energy above the hull only where elemental Sn is a competing phase.", "r²SCAN can give a metal moments that are too large, or that the real one lacks, and can choose the wrong order."], "structure": {"cell": {"a": 4.48, "b": 4.622, "c": 18.133}, "sites": [["La", "1a", 0, 0, 0], ["La", "1b", 0, 0.5, 0.4912], ["La", "1c", 0.5, 0, 0.2055], ["La", "1d", 0.5, 0.5, 0.7037], ["Mn", "1a", 0, 0, 0.7815], ["Sn", "1a", 0, 0, 0.3514], ["Sn", "1a", 0, 0, 0.6359], ["Sn", "1b", 0, 0.5, 0.1583], ["Sn", "1b", 0, 0.5, 0.8607], ["Sn", "1c", 0.5, 0, 0.5327], ["Sn", "1c", 0.5, 0, 0.864], ["Sn", "1d", 0.5, 0.5, 0.0534], ["Sn", "1d", 0.5, 0.5, 0.345]], "relaxed_in": "r²SCAN", "before_relaxation": {"source": "a calculated one from the Alexandria database", "space_group": "Pmm2", "cell": {"a": 4.529, "b": 4.647, "c": 17.579}, "sites": [["La", "1a", 0, 0, 0], ["La", "1b", 0, 0.5, 0.4897], ["La", "1c", 0.5, 0, 0.1996], ["La", "1d", 0.5, 0.5, 0.7005], ["Mn", "1a", 0, 0, 0.7834], ["Sn", "1a", 0, 0, 0.3477], ["Sn", "1a", 0, 0, 0.6341], ["Sn", "1b", 0, 0.5, 0.1607], ["Sn", "1b", 0, 0.5, 0.8601], ["Sn", "1c", 0.5, 0, 0.5229], ["Sn", "1c", 0.5, 0, 0.8622], ["Sn", "1d", 0.5, 0.5, 0.0466], ["Sn", "1d", 0.5, 0.5, 0.3414]]}}, "values": {"formation_energy_eV_per_atom": -0.669, "energy_above_hull_meV_per_atom": 28, "cohesive_energy_eV_per_atom": 4.13, "band_gap_eV": 0.0, "states_at_fermi_level_per_eV_per_atom": 0.4, "unenhanced_sommerfeld_coefficient_mJ_per_K2_per_mol_of_atoms": 0.93, "density_g_per_cm3": 6.9, "volume_Å3_per_atom": 28.88, "magnetic_order": "antiferromagnetic", "kind_of_order_is_decided_in_this_method": true, "net_moment_μB_per_formula_unit": 0.0, "formation_energy_with_spin_orbit_eV_per_atom": -0.673, "band_gap_with_spin_orbit_eV": 0.0, "states_at_fermi_level_with_spin_orbit_per_eV_per_atom": 0.39, "dimensions_of_bonding": 3, "is_polar": true, "nearest_neighbours_Å": {"Mn–Sn": 2.64, "Sn–Sn": 2.92, "La–Sn": 3.31}, "neighbours": {"La1 and La3": "10 Sn at 3.33 to 3.68 Å", "La2": "10 Sn at 3.31 to 3.50 Å", "La4": "10 Sn at 3.44 to 3.87 Å and 4 Mn at 3.51 Å", "Mn": "5 Sn (1 at 2.64, 2 at 2.69 and 2 at 2.72 Å) and 4 La at 3.51 Å", "Sn1 and Sn8": "4 Sn at 3.22 Å and 4 La at 3.43 to 3.47 Å", "Sn2": "1 Mn at 2.64 Å, 2 Sn at 2.92 Å and 6 La (4 at 3.44 and 2 at 3.50 Å)", "Sn3 and Sn7": "2 Sn at 2.94 Å (99° apart) and 6 La at 3.33 to 3.68 Å", "Sn4 and Sn6": "2 Mn at 2.69 to 2.72 Å (113 to 116° apart), 4 Sn at 3.22 Å and 4 La at 3.33 to 3.71 Å", "Sn5": "2 Sn at 2.92 Å (100° apart) and 6 La (4 at 3.31 and 2 at 3.87 Å)"}, "lowest_mixture_of_other_formulas": [{"formula": "La3MnSn6", "space_group": "Cmcm", "share_of_atoms": 0.769, "formation_energy_eV_per_atom": -0.69, "structure_is_from": "our own calculations"}, {"formula": "La3Sn7", "space_group": "Cmmm", "share_of_atoms": 0.154, "formation_energy_eV_per_atom": -0.666, "structure_is_from": "the Materials Project"}, {"formula": "La2Sn3", "space_group": "P-1", "share_of_atoms": 0.077, "formation_energy_eV_per_atom": -0.837, "structure_is_from": "the Materials Project"}], "energy_above_that_mixture_meV_per_atom": 28}, "notes_on_the_results": {"notes": ["The formation energy is relative to double hcp La, antiferromagnetic δ-Mn (lower in r²SCAN than its usual form) and grey Sn."]}, "run_times": {"relaxation_and_ground_state": ["The learned potential PET-OMat, first guess at the structure, which DFT may not use (13 atoms): 7 s on 4 vCPUs (Intel Xeon).", "r²SCAN single point, 3 runs (13 atoms, spin-polarised): from 26 s (24 k-points) to 48 s (80 k-points, light settings) on 4 vCPUs (AMD EPYC), summing to 2.0 min.", "r²SCAN single point, 11 runs (spin-polarised): from 18 s (26 atoms, 40 k-points, light settings) to 88 s (26 atoms, 128 k-points) on 16 vCPUs (AMD EPYC), summing to 5.4 min.", "r²SCAN relaxation, 2 runs (spin-polarised): 57 s (26 atoms, 56 k-points, 5 steps) and 67 s (13 atoms, 112 k-points, 7 steps) on 16 vCPUs (AMD EPYC).", "r²SCAN single point with band energies (26 atoms, 128 k-points, bands at 79 k-points, spin-polarised): 3.6 min on 16 vCPUs (AMD EPYC).", "r²SCAN single point with density of states (26 atoms, 35 k-points, 280-point k-mesh for the density of states, spin-polarised): 91 s on 16 vCPUs (AMD EPYC).", "r²SCAN+SOC single point with density of states (26 atoms, 35 k-points, 280-point k-mesh for the density of states): 4.3 min on 16 vCPUs (AMD EPYC).", "Together these used 4.6 vCPU-hours."]}}